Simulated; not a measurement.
{"formula": "Cs2KInF6", "space_group": "Fm-3m", "property": "band gap under pressure", "method": {"name": "r²SCAN, from cells of slightly less and more volume with the shape and atoms relaxed, at 0 K", "program": "dft", "known_error": "In our tests of r²SCAN on nine mostly stiff crystals without moments, the gap's dE/d ln V was on average 1.0 eV from the measured one and its dE/dP 7 meV per GPa, though a soft crystal's error per GPa can be many times that."}, "notes": ["The remaining notes are on the crystal's structure and ground state.", "The gap of a halide in r²SCAN is typically 25 to 35% too narrow, by our tests."], "values": {"gap_slope_with_pressure_meV_per_GPa": 94.0, "gap_slope_with_log_volume_eV": -3.52, "least_direct_gap_slope_with_log_volume_eV": -4.95, "hydrostatic_bulk_modulus_GPa": 37.4}, "structure": {"cell": {"a": 9.258}, "sites": [["Cs", "8c", 0.25, 0.25, 0.25], ["K", "4a", 0, 0, 0], ["In", "4b", 0.5, 0.5, 0.5], ["F", "24e", 0.2752, 0, 0]], "relaxed_in": "r²SCAN", "starting_structure": "a calculated one from the Materials Project"}, "ground_state": {"method": "r²SCAN", "program": "dft", "energy_above_hull_meV_per_atom": 0, "band_gap_eV": 6.58, "magnetic_order": "none"}, "notes_on_the_results": {"notes": ["With 2% less and more volume (steps of 0.02 in ln V), and the shape and atoms relaxed, the pressure changes by +0.79 and −0.70 GPa, which is a bulk modulus of 37.4 GPa.", "The r²SCAN gap changes by +71 meV when squeezed and by −70 meV when stretched, so dE/d ln V is −3.52 eV and dE/dP is 94.0 meV per GPa.", "The least direct gap changes by +101 meV when squeezed and by −97 meV when stretched, so its dE/d ln V is −4.95 eV and its dE/dP is 132.4 meV per GPa."]}, "run_times": {"this_property": ["r²SCAN relaxation in a fixed cell, 3 runs (10 atoms, 6×6×6 k-mesh): from 16 s (2 steps) to 21 s (3 steps) on 4 vCPUs (Intel Xeon), summing to 57 s.", "r²SCAN single point with band energies, 3 runs (10 atoms, 4×4×4 k-mesh, bands at 22 k-points): 10 s each on 4 vCPUs (Intel Xeon), summing to 30 s.", "Together these used 5.8 vCPU-minutes."]}}